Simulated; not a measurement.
{"formula": "K2Zn3O4", "space_group": "C2/c", "property": "spin–orbit splittings at the band edges", "method": {"name": "r²SCAN with spin–orbit coupling", "program": "dft", "known_error": "In our tests on 11 semiconductors with no atom heavier than tellurium, r²SCAN's split-off energies were typically 5% under the measured ones (in Carrier and Wei, arXiv:cond-mat/0403409), while its gaps are usually too narrow, and its spin splittings have had only one test against measurement (Sakano et al., arXiv:1205.3005)."}, "notes": ["The bands, and so the gap, were made self-consistent with spin–orbit coupling, with no atom moved.", "The crystal has an inversion, which with time reversal keeps every level twofold, so no band's spins are split.", "The remaining notes are on the crystal's structure and ground state.", "The gap of an oxide of Zn, Cd, In or tetravalent Sn in r²SCAN is often half the real one."], "structure": {"cell": {"a": 14.745, "b": 6.359, "c": 5.707, "beta": 102.75}, "sites": [["K", "8f", 0.1185, 0.1218, 0.4875], ["Zn", "4e", 0, 0.5188, 0.25], ["Zn", "8f", 0.1914, 0.3829, 0.0853], ["O", "8f", 0.0584, 0.3221, 0.0436], ["O", "8f", 0.2363, 0.376, 0.7833]], "relaxed_in": "r²SCAN", "starting_structure": "a calculated one from the Materials Project"}, "values": {"r²SCAN_gap_without_the_coupling_eV": 1.99, "r²SCAN_gap_with_the_coupling_eV": 1.98, "valence_top_at": "Γ", "conduction_bottom_at": "Γ", "valence_spin_splitting_meV": 0, "valence_spin_splitting_coefficient_α_eV_Å": 0, "conduction_spin_splitting_meV": 0, "conduction_spin_splitting_coefficient_α_eV_Å": 0}, "ground_state": {"method": "r²SCAN", "program": "dft", "energy_above_hull_meV_per_atom": 0, "magnetic_order": "none"}, "notes_on_the_results": {"notes": ["Without the coupling, the valence edge at Γ has three levels within 26 meV. With it, the second pair of levels there lies 21 meV lower than the first, and the third 39 meV lower. The closest fit to one threefold level has a split-off energy of 23 meV. That doesn't count as a value, since unrelated levels can fit so small an energy by chance.", "Without the coupling, the conduction edge isn't a threefold level that lies clear of the other bands, so it gets no split-off energy."]}, "run_times": {"this_property": ["r²SCAN+SOC single point with band energies (18 atoms, 48 k-points, with a search for the band edges over many further k-points): 23 s on 16 vCPUs (AMD EPYC)."]}}